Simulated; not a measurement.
{"formula": "Sr3Zn2Ge3", "space_group": "Cmcm", "property": "relaxed structure and formation energy", "method": {"name": "r²SCAN", "program": "dft", "known_error": "On alloys and other crystals with few anions or none in our tests, it missed measured formation enthalpies by 0.05 eV per atom and volumes by 1.5% on average. Its competing phases and elements may have used any of our builds. Put on one zero, their energies agreed within 0.13 meV per atom in nine of ten, but about one magnetic run in fifty ended in another state."}, "notes": ["The hull is built from a list of measured and predicted phases of these elements, in the same method. Most of those were relaxed by a learned potential and then loosely by DFT, which in a few left the potential's cell as it was.", "The states at the Fermi level are averaged over about 0.1 eV.", "A label such as Sr1 counts that element's sites, in the structure's order.", "The formation energy is relative to fcc Sr (ferromagnetic in r²SCAN, unlike the real metal; the moments lower that metal by about 8 meV per Sr atom), hcp Zn and diamond Ge.", "Our list of phases has no other structure of this formula, so none was compared."], "values": {"formation_energy_eV_per_atom": -0.574, "energy_above_hull_meV_per_atom": 79, "cohesive_energy_eV_per_atom": 3.07, "band_gap_eV": 0.0, "states_at_fermi_level_per_eV_per_atom": 0.04, "unenhanced_sommerfeld_coefficient_mJ_per_K2_per_mol_of_atoms": 0.1, "density_g_per_cm3": 5.23, "volume_Å3_per_atom": 24.27, "magnetic_order": "none", "dimensions_of_bonding": 3, "is_polar": false, "nearest_neighbours_Å": {"Zn–Ge": 2.64, "Ge–Ge": 2.65, "Sr–Ge": 3.17, "Sr–Zn": 3.18}, "neighbours": {"Sr1": "5 Ge (2 at 3.17, 2 at 3.29 and 1 at 3.32 Å), 4 Zn at 3.47 Å and 6 Sr (2 at 3.76 and 4 at 3.96 Å)", "Sr2": "4 Zn (2 at 3.18, 1 at 3.30 and 1 at 3.32 Å), 7 Ge at 3.19 to 3.47 Å and 4 Sr (1 at 3.76, 1 at 3.92 and 2 at 3.96 Å)", "Zn": "4 Ge (1 at 2.64, 2 at 2.73 and 1 at 2.75 Å) and 6 Sr at 3.18 to 3.47 Å", "Ge1": "2 Zn at 2.64 Å (128° apart) and 7 Sr (2 at 3.17 and 5 at 3.32 Å)", "Ge2": "1 Ge at 2.65 Å, 3 Zn (2 at 2.73 and 1 at 2.75 Å) and 6 Sr at 3.19 to 3.47 Å"}, "shortest_distances_of_other_pairs_Å": {"Zn–Zn": 3.81}, "lowest_mixture_of_other_formulas": [{"formula": "SrZnGe", "space_group": "P6_3/mmc", "share_of_atoms": 0.75, "formation_energy_eV_per_atom": -0.63, "structure_is_by_analogy": true}, {"formula": "SrGe", "space_group": "Cmcm", "share_of_atoms": 0.25, "formation_energy_eV_per_atom": -0.721, "structure_is_from": "the Materials Project"}], "energy_above_that_mixture_meV_per_atom": 79}, "structure": {"cell": {"a": 4.701, "b": 10.881, "c": 15.183}, "sites": [["Sr", "4c", 0, 0.1193, 0.25], ["Sr", "8f", 0, 0.4027, 0.1087], ["Zn", "8f", 0, 0.2929, 0.5939], ["Ge", "4c", 0, 0.8145, 0.25], ["Ge", "8f", 0, 0.1125, 0.033]], "relaxed_in": "r²SCAN", "before_relaxation": {"source": "a guess, made by putting other elements into a known structure and scaling its cell", "space_group": "Cmcm", "cell": {"a": 4.721, "b": 11.235, "c": 15.358}, "sites": [["Sr", "4c", 0, 0.1308, 0.25], ["Sr", "8f", 0, 0.4104, 0.1106], ["Zn", "8f", 0, 0.2893, 0.5952], ["Ge", "4c", 0, 0.8317, 0.25], ["Ge", "8f", 0, 0.1116, 0.0366]]}}, "notes_on_the_results": {"notes": ["DFT reaches this structure both by itself and after a learned potential has taken the relaxation's first steps. No distortion of lower symmetry was looked for, except any that an order of spins or orbitals brings, so the crystal may be unstable against one.", "No moments survive from a start with parallel spins.", "It has no gap, as the valence and conduction bands overlap, by at least 0.46 eV."]}, "run_times": {"relaxation_and_ground_state": ["The learned potential PET-MAD, first guess at the structure, which DFT may not use (16 atoms): 17 s on 4 vCPUs (AMD EPYC).", "r²SCAN single point, 3 runs (16 atoms): from 16 s (96 k-points, light settings) to 36 s (24 k-points, spin-polarised) on 4 vCPUs (Intel Xeon), summing to 86 s.", "r²SCAN single point, 2 runs (16 atoms): 12 s (96 k-points, spin-polarised, light settings) and 30 s (288 k-points) on 16 vCPUs (Intel Xeon).", "r²SCAN relaxation, 2 runs (16 atoms): 7 s (40 k-points, 5 steps) and 21 s (120 k-points, 6 steps) on 16 vCPUs.", "r²SCAN single point with band energies, 3 runs (16 atoms, 120 k-points): from 17 s (bands at 17 k-points) to 49 s (bands at 124 k-points) on 16 vCPUs (Intel Xeon), summing to 86 s.", "Together these used 48 vCPU-minutes."]}}